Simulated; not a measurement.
{"formula": "NbWMo2", "space_group": "P4/mmm", "property": "orbital make-up of the electronic states", "method": {"name": "r²SCAN, with Löwdin's projections of the states", "program": "our DFT code", "known_error": "In our tests on 61 crystals, our DFT code and VASP agreed within 0.05 eV on a centre and 1 point on a share nine times in ten, but another choice of orbitals often changes a share by 10 to 60% of itself, and typically moves a centre by 0.1 eV, or by 0.3 for an early metal's d and 0.7 for a metal's p."}, "notes": ["Our DFT code projects the states on free atoms' orbitals, made orthogonal by Löwdin's method, and our own script averages over energy, so counts and shares are approximate.", "A shell's centre is the mean energy of the middle 80% of its filled states, over all its element's atoms, and its marks are the means around their 10% and 90% points. Its count includes its share of the bonds, so a formally empty shell has one too.", "Energies are from the Fermi level, and states are counted down to −17 eV. A shell may have gaps between its marks, so its centre is a mean and needn't be a level. Weight in a distant band can pull a mark far out, and the centre too.", "Densities of states are of both spins, and are converged to about 5%, except beside narrow peaks and in dips. Those at the Fermi level are averaged over about 0.1 eV, so beside a steep edge they take in its tail.", "The rest of the states lies in shells that aren't named, such as most elements' outer s, or in no orbital, as between the atoms. Most metals' empty p shells aren't projected on, so their neighbours' counts and shares take in part of that weight.", "These states are calculated without spin–orbit coupling, which would split W 5d."], "structure": {"cell": {"a": 3.186, "c": 6.387}, "sites": [["Nb", "1a", 0, 0, 0], ["W", "1b", 0, 0, 0.5], ["Mo", "2h", 0.5, 0.5, 0.255]], "relaxed_in": "r²SCAN", "starting_structure": "a calculated one from the Open Quantum Materials Database"}, "values": {"filled_shells": {"Nb 4d": {"electrons_per_atom": 4.1, "centre_eV": -2.36, "lower_mark_eV": -4.2, "upper_mark_eV": -0.9}, "W 5d": {"electrons_per_atom": 4.8, "centre_eV": -2.81, "lower_mark_eV": -4.6, "upper_mark_eV": -1.0}, "Mo 4d": {"electrons_per_atom": 5.2, "centre_eV": -2.5, "lower_mark_eV": -4.4, "upper_mark_eV": -0.8}}, "states_at_the_fermi_level_per_eV_per_atom": 0.46, "mean_states_per_eV_per_atom_in_ranges_from_the_fermi_level": {"−1.5 to 0 eV": 1.0, "−0.3 to 0 eV": 0.48, "0 to 0.3 eV": 0.49, "0 to 1.5 eV": 0.59}, "shares_at_the_fermi_level_percent": {"Mo 4d": 51, "Nb 4d": 16, "W 5d": 14, "the rest": 18}, "states_at_the_fermi_level_per_eV_per_atom_of_its_element": {"Nb 4d": 0.3, "W 5d": 0.25, "Mo 4d": 0.47}}, "ground_state": {"method": "r²SCAN", "program": "our DFT code", "energy_above_hull_meV_per_atom": 16, "magnetic_order": "none"}, "notes_on_the_results": {"notes": ["Within 1.5 eV of the Fermi level the density of states, per eV and atom and averaged over about 0.1 eV, is highest (1.84) at −1.30 eV. Within 1.5 eV of the Fermi level it is lowest (0.35) at +0.70 eV.", "The remaining notes are on the crystal's structure and ground state.", "The crystal lies 16 meV per atom above another structure of this formula, one from OQMD in space group Fm-3m."]}, "run_times": {"this_property": ["Our DFT code, r²SCAN single point with density of states (4 atoms, 726 k-points, 4,851-point k-mesh for the density of states): 36 s on 4 vCPUs (Intel Xeon)."]}}